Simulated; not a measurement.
{"formula": "CaSi2B2O8", "space_group": "Pnma", "property": "infrared spectrum", "method": {"name": "r²SCAN, from the harmonic vibrations at Γ and the Born charges", "program": "dft", "known_error": "In our tests of r²SCAN on 200 measured infrared and Raman lines of 41 crystals, half of the frequencies were within 1.6% and nine in ten within 7%, soft ones worst, but no intensity was compared with a measurement."}, "notes": ["By symmetry, the optical modes are 21Ag + 18B1g + 21B2g + 18B3g, seen in Raman spectra alone; 20B1u + 17B2u + 20B3u, seen in infrared spectra alone; and 18Au, seen in neither.", "Only a few kinds of bond are examined in naming a mode's motion, so it may also stretch others.", "The lines are at their harmonic, transverse frequencies. Stability away from Γ wasn't calculated. Intensities are areas, averaged over directions and for a mole of the formula as it's written. A relative one has the largest as 100, and is null where symmetry forbids the line. Brackets give the direction of the field that is absorbed. Only the main shares of the kinetic energy are given.", "The remaining notes are on the crystal's structure and ground state.", "The gap in r²SCAN is typically 20 to 30% too narrow, by our tests."], "caution": "Some of these results are doubtful; see the notes after them.", "structure": {"cell": {"a": 8.038, "b": 7.734, "c": 8.773}, "sites": [["Ca", "4c", 0.1146, 0.25, 0.0769], ["Si", "8d", 0.0531, 0.0556, 0.6925], ["B", "8d", 0.2418, 0.0794, 0.4195], ["O", "4c", 0.3168, 0.25, 0.4288], ["O", "4c", 0.4859, 0.25, 0.8366], ["O", "8d", 0.1009, 0.0786, 0.3142], ["O", "8d", 0.126, 0.0423, 0.865], ["O", "8d", 0.1935, 0.0035, 0.5681]], "relaxed_in": "r²SCAN", "starting_structure": "a measured one from the Crystallography Open Database"}, "values": {"infrared_active_lines": 57, "strongest_line_cm-1": 933, "its_intensity_km_per_mol": 2302, "total_intensity_km_per_mol": 11325, "highest_polar_longitudinal_frequency_cm-1": 1214, "lines": [{"frequency_cm-1": 101, "symmetry": "B2u (∥ b)", "relative_intensity": 0, "raman_active": false, "kinetic_energy": "O 72%, Si 16%"}, {"frequency_cm-1": 113, "symmetry": "B1g", "relative_intensity": null, "raman_active": true, "kinetic_energy": "O 83%"}, {"frequency_cm-1": 124, "symmetry": "Ag", "relative_intensity": null, "raman_active": true, "kinetic_energy": "O 73%, Ca 21%"}, {"frequency_cm-1": 127, "symmetry": "Ag", "relative_intensity": null, "raman_active": true, "kinetic_energy": "O 60%, Ca 33%"}, {"frequency_cm-1": 132, "symmetry": "B3u (∥ a)", "relative_intensity": 1, "raman_active": false, "kinetic_energy": "O 84%"}, {"frequency_cm-1": 138, "symmetry": "B2g", "relative_intensity": null, "raman_active": true, "kinetic_energy": "O 59%, Ca 36%"}, {"frequency_cm-1": 149, "symmetry": "B3g", "relative_intensity": null, "raman_active": true, "kinetic_energy": "Ca 67%, O 24%"}, {"frequency_cm-1": 149, "symmetry": "B1u (∥ c)", "relative_intensity": 0, "raman_active": false, "kinetic_energy": "O 62%, Ca 31%"}, {"frequency_cm-1": 159, "symmetry": "Au", "relative_intensity": null, "raman_active": false, "kinetic_energy": "O 66%, Si 25%"}, {"frequency_cm-1": 164, "symmetry": "B1u (∥ c)", "relative_intensity": 0, "raman_active": false, "kinetic_energy": "O 59%, Ca 28%"}, {"frequency_cm-1": 165, "symmetry": "Au", "relative_intensity": null, "raman_active": false, "kinetic_energy": "Ca 79%, O 15%"}, {"frequency_cm-1": 165, "symmetry": "Ag", "relative_intensity": null, "raman_active": true, "kinetic_energy": "O 51%, Ca 24%, Si 19%"}, {"frequency_cm-1": 167, "symmetry": "B2g", "relative_intensity": null, "raman_active": true, "kinetic_energy": "O 56%, Ca 26%, Si 17%"}, {"frequency_cm-1": 181, "symmetry": "Ag", "relative_intensity": null, "raman_active": true, "kinetic_energy": "Ca 56%, O 38%"}, {"frequency_cm-1": 181, "symmetry": "B1g", "relative_intensity": null, "raman_active": true, "kinetic_energy": "Ca 39%, O 37%, Si 24%"}, {"frequency_cm-1": 186, "symmetry": "B2g", "relative_intensity": null, "raman_active": true, "kinetic_energy": "Ca 76%, O 23%"}, {"frequency_cm-1": 189, "symmetry": "B3u (∥ a)", "relative_intensity": 1, "raman_active": false, "kinetic_energy": "Ca 84%"}, {"frequency_cm-1": 189, "symmetry": "Au", "relative_intensity": null, "raman_active": false, "kinetic_energy": "O 54%, Si 22%, Ca 16%"}, {"frequency_cm-1": 192, "symmetry": "B1g", "relative_intensity": null, "raman_active": true, "kinetic_energy": "O 60%, Ca 23%"}, {"frequency_cm-1": 194, "symmetry": "B2u (∥ b)", "relative_intensity": 9, "raman_active": false, "kinetic_energy": "Ca 77%"}, {"frequency_cm-1": 201, "symmetry": "B1u (∥ c)", "relative_intensity": 7, "raman_active": false, "kinetic_energy": "Ca 72%, O 22%"}, {"frequency_cm-1": 202, "symmetry": "B2g", "relative_intensity": null, "raman_active": true, "kinetic_energy": "Ca 50%, O 37%"}, {"frequency_cm-1": 205, "symmetry": "B3g", "relative_intensity": null, "raman_active": true, "kinetic_energy": "O 62%, Si 22%"}, {"frequency_cm-1": 206, "symmetry": "Ag", "relative_intensity": null, "raman_active": true, "kinetic_energy": "Ca 53%, O 42%"}, {"frequency_cm-1": 208, "symmetry": "B3u (∥ a)", "relative_intensity": 6, "raman_active": false, "kinetic_energy": "Ca 77%, O 17%"}, {"frequency_cm-1": 215, "symmetry": "Au", "relative_intensity": null, "raman_active": false, "kinetic_energy": "O 85%"}, {"frequency_cm-1": 223, "symmetry": "B3g", "relative_intensity": null, "raman_active": true, "kinetic_energy": "O 86%"}, {"frequency_cm-1": 228, "symmetry": "B1g", "relative_intensity": null, "raman_active": true, "kinetic_energy": "O 64%, Ca 19%"}, {"frequency_cm-1": 232, "symmetry": "B1u (∥ c)", "relative_intensity": 3, "raman_active": false, "kinetic_energy": "O 46%, Ca 44%"}, {"frequency_cm-1": 246, "symmetry": "Ag", "relative_intensity": null, "raman_active": true, "kinetic_energy": "O 60%, Si 28%"}, {"frequency_cm-1": 258, "symmetry": "B2g", "relative_intensity": null, "raman_active": true, "kinetic_energy": "O 83%"}, {"frequency_cm-1": 261, "symmetry": "B3u (∥ a)", "relative_intensity": 0, "raman_active": false, "kinetic_energy": "O 82%"}, {"frequency_cm-1": 266, "symmetry": "B3g", "relative_intensity": null, "raman_active": true, "kinetic_energy": "O 67%, Ca 16%"}, {"frequency_cm-1": 279, "symmetry": "B2g", "relative_intensity": null, "raman_active": true, "kinetic_energy": "O 85%"}, {"frequency_cm-1": 279, "symmetry": "B1u (∥ c)", "relative_intensity": 0, "raman_active": false, "kinetic_energy": "O 94%"}, {"frequency_cm-1": 281, "symmetry": "B3u (∥ a)", "relative_intensity": 0, "raman_active": false, "kinetic_energy": "O 81%, Si 16%"}, {"frequency_cm-1": 290, "symmetry": "Au", "relative_intensity": null, "raman_active": false, "kinetic_energy": "O 72%, Si 17%"}, {"frequency_cm-1": 296, "symmetry": "B1g", "relative_intensity": null, "raman_active": true, "kinetic_energy": "O 67%, Si 19%"}, {"frequency_cm-1": 302, "symmetry": "B2u (∥ b)", "relative_intensity": 0, "raman_active": false, "kinetic_energy": "O 91%"}, {"frequency_cm-1": 305, "symmetry": "B3g", "relative_intensity": null, "raman_active": true, "kinetic_energy": "O 65%, Si 30%"}, {"frequency_cm-1": 310, "symmetry": "B3u (∥ a)", "relative_intensity": 0, "raman_active": false, "kinetic_energy": "O 93%"}, {"frequency_cm-1": 313, "symmetry": "Ag", "relative_intensity": null, "raman_active": true, "kinetic_energy": "O 87%"}, {"frequency_cm-1": 325, "symmetry": "B1u (∥ c)", "relative_intensity": 0, "raman_active": false, "kinetic_energy": "O 81%"}, {"frequency_cm-1": 325, "symmetry": "Au", "relative_intensity": null, "raman_active": false, "kinetic_energy": "O 71%, Si 27%"}, {"frequency_cm-1": 328, "symmetry": "B2g", "relative_intensity": null, "raman_active": true, "kinetic_energy": "O 79%, B 16%"}, {"frequency_cm-1": 329, "symmetry": "B1g", "relative_intensity": null, "raman_active": true, "kinetic_energy": "O 45%, Si 38%"}, {"frequency_cm-1": 332, "symmetry": "B2u (∥ b)", "relative_intensity": 0, "raman_active": false, "kinetic_energy": "O 88%"}, {"frequency_cm-1": 334, "symmetry": "B2g", "relative_intensity": null, "raman_active": true, "kinetic_energy": "O 84%"}, {"frequency_cm-1": 347, "symmetry": "Ag", "relative_intensity": null, "raman_active": true, "kinetic_energy": "O 79%"}, {"frequency_cm-1": 352, "symmetry": "B1u (∥ c)", "relative_intensity": 0, "raman_active": false, "kinetic_energy": "O 83%"}, {"frequency_cm-1": 358, "symmetry": "B3g", "relative_intensity": null, "raman_active": true, "kinetic_energy": "O 49%, Si 36%"}, {"frequency_cm-1": 377, "symmetry": "B2u (∥ b)", "relative_intensity": 0, "raman_active": false, "kinetic_energy": "O 60%, Si 33%"}, {"frequency_cm-1": 385, "symmetry": "B3u (∥ a)", "relative_intensity": 5, "raman_active": false, "kinetic_energy": "O 79%"}, {"frequency_cm-1": 388, "symmetry": "B1u (∥ c)", "relative_intensity": 6, "raman_active": false, "kinetic_energy": "O 85%"}, {"frequency_cm-1": 393, "symmetry": "B3g", "relative_intensity": null, "raman_active": true, "kinetic_energy": "O 72%, Si 24%"}, {"frequency_cm-1": 407, "symmetry": "B2g", "relative_intensity": null, "raman_active": true, "kinetic_energy": "O 80%, Si 19%"}, {"frequency_cm-1": 411, "symmetry": "B3u (∥ a)", "relative_intensity": 2, "raman_active": false, "kinetic_energy": "O 94%"}, {"frequency_cm-1": 414, "symmetry": "B2u (∥ b)", "relative_intensity": 9, "raman_active": false, "kinetic_energy": "O 45%, Si 37%, B 18%"}, {"frequency_cm-1": 423, "symmetry": "Ag", "relative_intensity": null, "raman_active": true, "kinetic_energy": "O 77%, Si 17%"}, {"frequency_cm-1": 426, "symmetry": "Au", "relative_intensity": null, "raman_active": false, "kinetic_energy": "O 51%, Si 43%"}, {"frequency_cm-1": 427, "symmetry": "B1g", "relative_intensity": null, "raman_active": true, "kinetic_energy": "O 52%, Si 45%"}, {"frequency_cm-1": 429, "symmetry": "Au", "relative_intensity": null, "raman_active": false, "kinetic_energy": "O 74%, Si 18%"}, {"frequency_cm-1": 430, "symmetry": "B1u (∥ c)", "relative_intensity": 6, "raman_active": false, "kinetic_energy": "O 82%"}, {"frequency_cm-1": 439, "symmetry": "Ag", "relative_intensity": null, "raman_active": true, "kinetic_energy": "O 87%"}, {"frequency_cm-1": 451, "symmetry": "B2u (∥ b)", "relative_intensity": 0, "raman_active": false, "kinetic_energy": "O 60%, Si 38%"}, {"frequency_cm-1": 454, "symmetry": "B3u (∥ a)", "relative_intensity": 0, "raman_active": false, "kinetic_energy": "O 84%"}, {"frequency_cm-1": 457, "symmetry": "B1g", "relative_intensity": null, "raman_active": true, "kinetic_energy": "O 73%, Si 21%"}, {"frequency_cm-1": 459, "symmetry": "B2g", "relative_intensity": null, "raman_active": true, "kinetic_energy": "O 83%"}, {"frequency_cm-1": 464, "symmetry": "B3g", "relative_intensity": null, "raman_active": true, "kinetic_energy": "O 63%, Si 29%"}, {"frequency_cm-1": 474, "symmetry": "B1u (∥ c)", "relative_intensity": 3, "raman_active": false, "kinetic_energy": "O 87%"}, {"frequency_cm-1": 479, "symmetry": "Ag", "relative_intensity": null, "raman_active": true, "kinetic_energy": "O 94%"}, {"frequency_cm-1": 485, "symmetry": "B3u (∥ a)", "relative_intensity": 2, "raman_active": false, "kinetic_energy": "O 69%, Si 23%"}, {"frequency_cm-1": 515, "symmetry": "B2g", "relative_intensity": null, "raman_active": true, "kinetic_energy": "O 76%, Si 19%"}, {"frequency_cm-1": 520, "symmetry": "B3u (∥ a)", "relative_intensity": 3, "raman_active": false, "kinetic_energy": "O 86%"}, {"frequency_cm-1": 526, "symmetry": "B2u (∥ b)", "relative_intensity": 0, "raman_active": false, "kinetic_energy": "O 89%"}, {"frequency_cm-1": 545, "symmetry": "B2g", "relative_intensity": null, "raman_active": true, "kinetic_energy": "O 80%"}, {"frequency_cm-1": 554, "symmetry": "B3g", "relative_intensity": null, "raman_active": true, "kinetic_energy": "O 74%, Si 17%"}, {"frequency_cm-1": 558, "symmetry": "B1u (∥ c)", "relative_intensity": 0, "raman_active": false, "kinetic_energy": "O 80%, Si 20%"}, {"frequency_cm-1": 561, "symmetry": "Ag", "relative_intensity": null, "raman_active": true, "kinetic_energy": "O 72%, Si 27%"}, {"frequency_cm-1": 570, "symmetry": "B1g", "relative_intensity": null, "raman_active": true, "kinetic_energy": "O 85%"}, {"frequency_cm-1": 580, "symmetry": "B2g", "relative_intensity": null, "raman_active": true, "kinetic_energy": "O 80%, Si 18%"}, {"frequency_cm-1": 585, "symmetry": "Au", "relative_intensity": null, "raman_active": false, "kinetic_energy": "O 85%"}, {"frequency_cm-1": 602, "symmetry": "Au", "relative_intensity": null, "raman_active": false, "kinetic_energy": "O 83%"}, {"frequency_cm-1": 609, "symmetry": "Ag", "relative_intensity": null, "raman_active": true, "kinetic_energy": "O 86%"}, {"frequency_cm-1": 613, "symmetry": "B2u (∥ b)", "relative_intensity": 10, "raman_active": false, "kinetic_energy": "O 76%"}, {"frequency_cm-1": 615, "symmetry": "B3u (∥ a)", "relative_intensity": 2, "raman_active": false, "kinetic_energy": "O 77%, Si 19%"}, {"frequency_cm-1": 618, "symmetry": "B1u (∥ c)", "relative_intensity": 8, "raman_active": false, "kinetic_energy": "O 87%"}, {"frequency_cm-1": 624, "symmetry": "B3g", "relative_intensity": null, "raman_active": true, "kinetic_energy": "O 88%"}, {"frequency_cm-1": 627, "symmetry": "B1g", "relative_intensity": null, "raman_active": true, "kinetic_energy": "O 84%"}, {"frequency_cm-1": 628, "symmetry": "Ag", "relative_intensity": null, "raman_active": true, "kinetic_energy": "O 87%"}, {"frequency_cm-1": 636, "symmetry": "B2g", "relative_intensity": null, "raman_active": true, "kinetic_energy": "O 77%, Si 19%"}, {"frequency_cm-1": 651, "symmetry": "B3u (∥ a)", "relative_intensity": 9, "raman_active": false, "kinetic_energy": "O 80%, Si 18%"}, {"frequency_cm-1": 664, "symmetry": "B1u (∥ c)", "relative_intensity": 2, "raman_active": false, "kinetic_energy": "O 82%, Si 16%"}, {"frequency_cm-1": 674, "symmetry": "B1g", "relative_intensity": null, "raman_active": true, "kinetic_energy": "O 63%, B 32%"}, {"frequency_cm-1": 696, "symmetry": "B2u (∥ b)", "relative_intensity": 7, "raman_active": false, "kinetic_energy": "O 58%, B 28%"}, {"frequency_cm-1": 702, "symmetry": "B3u (∥ a)", "relative_intensity": 2, "raman_active": false, "kinetic_energy": "O 56%, Si 31%"}, {"frequency_cm-1": 716, "symmetry": "B3g", "relative_intensity": null, "raman_active": true, "kinetic_energy": "O 56%, B 29%"}, {"frequency_cm-1": 727, "symmetry": "Au", "relative_intensity": null, "raman_active": false, "kinetic_energy": "O 56%, B 29%"}, {"frequency_cm-1": 750, "symmetry": "B2g", "relative_intensity": null, "raman_active": true, "kinetic_energy": "O 66%, Si 29%"}, {"frequency_cm-1": 750, "symmetry": "B1u (∥ c)", "relative_intensity": 1, "raman_active": false, "kinetic_energy": "Si 46%, O 44%"}, {"frequency_cm-1": 773, "symmetry": "Ag", "relative_intensity": null, "raman_active": true, "kinetic_energy": "Si 52%, O 42%"}, {"frequency_cm-1": 778, "symmetry": "B3g", "relative_intensity": null, "raman_active": true, "kinetic_energy": "B 52%, O 39%"}, {"frequency_cm-1": 816, "symmetry": "B2u (∥ b)", "relative_intensity": 4, "raman_active": false, "kinetic_energy": "O 42%, B 40%, Si 18%"}, {"frequency_cm-1": 862, "symmetry": "Au", "relative_intensity": null, "raman_active": false, "kinetic_energy": "B 53%, O 38%"}, {"frequency_cm-1": 866, "symmetry": "Au", "relative_intensity": null, "raman_active": false, "kinetic_energy": "B 76%", "motion": "stretches B–O"}, {"frequency_cm-1": 869, "symmetry": "B3u (∥ a)", "relative_intensity": 0, "raman_active": false, "kinetic_energy": "B 40%, Si 38%, O 22%"}, {"frequency_cm-1": 872, "symmetry": "B2u (∥ b)", "relative_intensity": 29, "raman_active": false, "kinetic_energy": "B 72%, O 25%", "motion": "stretches B–O"}, {"frequency_cm-1": 876, "symmetry": "B1g", "relative_intensity": null, "raman_active": true, "kinetic_energy": "B 74%, O 25%", "motion": "stretches B–O"}, {"frequency_cm-1": 877, "symmetry": "B2g", "relative_intensity": null, "raman_active": true, "kinetic_energy": "Si 43%, B 30%, O 27%"}, {"frequency_cm-1": 886, "symmetry": "B1u (∥ c)", "relative_intensity": 16, "raman_active": false, "kinetic_energy": "B 72%, Si 19%", "motion": "stretches B–O"}, {"frequency_cm-1": 898, "symmetry": "B1g", "relative_intensity": null, "raman_active": true, "kinetic_energy": "B 69%, Si 16%, O 15%", "motion": "stretches B–O"}, {"frequency_cm-1": 905, "symmetry": "Ag", "relative_intensity": null, "raman_active": true, "kinetic_energy": "B 60%, O 36%", "motion": "stretches B–O"}, {"frequency_cm-1": 916, "symmetry": "Au", "relative_intensity": null, "raman_active": false, "kinetic_energy": "O 66%, Si 28%"}, {"frequency_cm-1": 917, "symmetry": "Ag", "relative_intensity": null, "raman_active": true, "kinetic_energy": "B 39%, O 34%, Si 27%", "motion": "stretches B–O"}, {"frequency_cm-1": 922, "symmetry": "B1u (∥ c)", "relative_intensity": 81, "raman_active": false, "kinetic_energy": "O 66%, Si 24%"}, {"frequency_cm-1": 927, "symmetry": "B3g", "relative_intensity": null, "raman_active": true, "kinetic_energy": "O 61%, B 24%, Si 16%", "motion": "stretches B–O"}, {"frequency_cm-1": 931, "symmetry": "B1g", "relative_intensity": null, "raman_active": true, "kinetic_energy": "O 50%, Si 36%"}, {"frequency_cm-1": 933, "symmetry": "B3u (∥ a)", "relative_intensity": 100, "raman_active": false, "kinetic_energy": "O 53%, B 35%", "motion": "stretches B–O"}, {"frequency_cm-1": 946, "symmetry": "B3g", "relative_intensity": null, "raman_active": true, "kinetic_energy": "B 69%, O 30%", "motion": "stretches B–O"}, {"frequency_cm-1": 949, "symmetry": "B2u (∥ b)", "relative_intensity": 1, "raman_active": false, "kinetic_energy": "O 65%, Si 28%"}, {"frequency_cm-1": 949, "symmetry": "Ag", "relative_intensity": null, "raman_active": true, "kinetic_energy": "B 43%, O 39%, Si 17%", "motion": "stretches B–O"}, {"frequency_cm-1": 954, "symmetry": "B2g", "relative_intensity": null, "raman_active": true, "kinetic_energy": "O 52%, B 43%", "motion": "stretches B–O"}, {"frequency_cm-1": 959, "symmetry": "Au", "relative_intensity": null, "raman_active": false, "kinetic_energy": "O 59%, B 31%", "motion": "stretches B–O"}, {"frequency_cm-1": 961, "symmetry": "B2u (∥ b)", "relative_intensity": 38, "raman_active": false, "kinetic_energy": "O 59%, B 36%", "motion": "stretches B–O"}, {"frequency_cm-1": 966, "symmetry": "B1u (∥ c)", "relative_intensity": 12, "raman_active": false, "kinetic_energy": "O 38%, B 35%, Si 27%"}, {"frequency_cm-1": 974, "symmetry": "B3g", "relative_intensity": null, "raman_active": true, "kinetic_energy": "O 53%, B 24%, Si 23%", "motion": "stretches B–O"}, {"frequency_cm-1": 974, "symmetry": "Ag", "relative_intensity": null, "raman_active": true, "kinetic_energy": "B 45%, O 42%"}, {"frequency_cm-1": 977, "symmetry": "B1g", "relative_intensity": null, "raman_active": true, "kinetic_energy": "O 72%, Si 26%"}, {"frequency_cm-1": 985, "symmetry": "B3u (∥ a)", "relative_intensity": 3, "raman_active": false, "kinetic_energy": "B 49%, O 30%, Si 21%"}, {"frequency_cm-1": 990, "symmetry": "B2g", "relative_intensity": null, "raman_active": true, "kinetic_energy": "B 65%, O 24%", "motion": "stretches B–O"}, {"frequency_cm-1": 1000, "symmetry": "B1g", "relative_intensity": null, "raman_active": true, "kinetic_energy": "O 62%, B 31%", "motion": "stretches B–O"}, {"frequency_cm-1": 1004, "symmetry": "B3g", "relative_intensity": null, "raman_active": true, "kinetic_energy": "O 66%, B 19%, Si 16%", "motion": "stretches B–O"}, {"frequency_cm-1": 1010, "symmetry": "Ag", "relative_intensity": null, "raman_active": true, "kinetic_energy": "O 58%, Si 28%"}, {"frequency_cm-1": 1013, "symmetry": "B2u (∥ b)", "relative_intensity": 35, "raman_active": false, "kinetic_energy": "O 63%, B 27%", "motion": "stretches B–O"}, {"frequency_cm-1": 1015, "symmetry": "Au", "relative_intensity": null, "raman_active": false, "kinetic_energy": "O 69%, B 21%", "motion": "stretches B–O"}, {"frequency_cm-1": 1028, "symmetry": "B2g", "relative_intensity": null, "raman_active": true, "kinetic_energy": "O 40%, B 38%, Si 22%"}, {"frequency_cm-1": 1029, "symmetry": "B1u (∥ c)", "relative_intensity": 5, "raman_active": false, "kinetic_energy": "B 68%, O 21%", "motion": "stretches B–O"}, {"frequency_cm-1": 1041, "symmetry": "B3u (∥ a)", "relative_intensity": 0, "raman_active": false, "kinetic_energy": "O 44%, B 35%, Si 21%"}, {"frequency_cm-1": 1045, "symmetry": "B1g", "relative_intensity": null, "raman_active": true, "kinetic_energy": "O 94%"}, {"frequency_cm-1": 1082, "symmetry": "B2g", "relative_intensity": null, "raman_active": true, "kinetic_energy": "O 59%, Si 23%, B 19%"}, {"frequency_cm-1": 1085, "symmetry": "B1u (∥ c)", "relative_intensity": 15, "raman_active": false, "kinetic_energy": "O 55%, B 39%", "motion": "stretches B–O"}, {"frequency_cm-1": 1099, "symmetry": "Au", "relative_intensity": null, "raman_active": false, "kinetic_energy": "O 75%"}, {"frequency_cm-1": 1103, "symmetry": "B2u (∥ b)", "relative_intensity": 13, "raman_active": false, "kinetic_energy": "O 75%, Si 15%"}, {"frequency_cm-1": 1111, "symmetry": "Ag", "relative_intensity": null, "raman_active": true, "kinetic_energy": "O 54%, B 39%", "motion": "stretches B–O"}, {"frequency_cm-1": 1115, "symmetry": "B3g", "relative_intensity": null, "raman_active": true, "kinetic_energy": "O 73%"}, {"frequency_cm-1": 1116, "symmetry": "B3u (∥ a)", "relative_intensity": 3, "raman_active": false, "kinetic_energy": "O 49%, B 47%", "motion": "stretches B–O"}, {"frequency_cm-1": 1121, "symmetry": "Au", "relative_intensity": null, "raman_active": false, "kinetic_energy": "O 69%, Si 17%"}, {"frequency_cm-1": 1124, "symmetry": "B1u (∥ c)", "relative_intensity": 0, "raman_active": false, "kinetic_energy": "O 63%, Si 20%, B 16%"}, {"frequency_cm-1": 1127, "symmetry": "B3u (∥ a)", "relative_intensity": 20, "raman_active": false, "kinetic_energy": "O 57%, B 30%", "motion": "stretches B–O"}, {"frequency_cm-1": 1128, "symmetry": "B3g", "relative_intensity": null, "raman_active": true, "kinetic_energy": "O 70%, Si 18%"}, {"frequency_cm-1": 1135, "symmetry": "B2u (∥ b)", "relative_intensity": 8, "raman_active": false, "kinetic_energy": "O 67%, B 19%"}, {"frequency_cm-1": 1154, "symmetry": "B1g", "relative_intensity": null, "raman_active": true, "kinetic_energy": "O 67%, Si 17%, B 15%"}, {"frequency_cm-1": 1177, "symmetry": "B2g", "relative_intensity": null, "raman_active": true, "kinetic_energy": "O 51%, B 40%", "motion": "stretches B–O"}]}, "measured": ["The measured highest Raman-active phonon that isn't an LO mode is 1175 cm⁻¹, by Raman scattering, on a natural single crystal (Huong et al., Gems & Gemology, 2017).", "A measured frequency includes anharmonicity, which a harmonic one leaves out, and a mode that the measurement doesn't see can lie higher."], "ground_state": {"method": "r²SCAN", "program": "dft", "energy_above_hull_meV_per_atom": 0, "magnetic_order": "none"}, "notes_on_the_results": {"notes": ["The second strongest line, at 922 cm⁻¹, is 81% as strong as the strongest, so a small error could make them change places.", "The Born charges, as means over directions and each element's atoms, are 2.49 for Ca, 3.24 for Si, 2.56 for B and −1.76 for O. A line's dipole needn't follow from the mean Born charges, since their principal values run from −2.78 to −1.08 for O."]}, "run_times": {"this_property": ["r²SCAN DFPT Γ-point phonons, permittivity and Born charges with their ground state (52 atoms, 3×3×3 k-mesh, further k-points of its own for the field's response): 2.2 min on 16 vCPUs (AMD EPYC)."]}}